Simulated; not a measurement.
{"formula": "Mg4ZnSe5", "space_group": "R3m", "property": "point defect", "of": {"defect": "Li on Zn's site"}, "method": {"name": "HSE06 supercell at one k-point, with the atoms held where r²SCAN+rVV10 left them after a search in PBEsol, and corrected for its size", "program": "VASP 6.6.1, with our DFT code for the band gap and the permittivities, and pydefect 0.10.1 for the correction", "known_error": "Only two deep acceptors' levels were checked, which were 0.06 and 0.13 eV deeper than measured; it binds localised holes less deeply than our study in r²SCAN, by up to 2 eV in the widest gaps."}, "notes": ["Charges from +1 to −1 were calculated, in a supercell of 70 atoms whose images lie 11.0 Å apart. There, at one mean-value k-point, away from Γ, VASP relaxed nine defect structures with PBEsol, and then, with r²SCAN+rVV10, the best at each charge that the defect held. A relaxation stops, often at its first step in the second functional, once it is predicted to gain under 4 meV more in the first or 8 meV in the second, and that gain is counted. One that runs out of steps may have up to 50 meV left. The size correction (after Kumagai and Oba) uses a static permittivity of 7.0 to 7.3 by axis.", "Only the nearest neighbours are listed, so longer bonds may be left out.", "The remaining notes are on the crystal's structure and ground state.", "The gap in r²SCAN+rVV10 is typically 20 to 30% too narrow, by our tests."], "caution": "Some of these results are doubtful; see the notes after them.", "structure": {"cell": {"a": 4.146, "c": 50.966}, "sites": [["Mg", "3a", 0, 0, 0], ["Mg", "3a", 0, 0, 0.1979], ["Mg", "3a", 0, 0, 0.4011], ["Mg", "3a", 0, 0, 0.5989], ["Zn", "3a", 0, 0, 0.7994], ["Se", "3a", 0, 0, 0.1475], ["Se", "3a", 0, 0, 0.3508], ["Se", "3a", 0, 0, 0.5486], ["Se", "3a", 0, 0, 0.7514], ["Se", "3a", 0, 0, 0.9497]], "relaxed_in": "r²SCAN+rVV10", "starting_structure": "a calculated one from the Alexandria database"}, "values": {"host_band_gap_eV": 3.05, "stable_charges": [0, -1], "further_charges_may_be_stable": true, "transition_levels": [{"charges": "0/-1", "above_valence_band_eV": null, "below_conduction_band_eV": null}]}, "ground_state": {"method": "r²SCAN+rVV10", "program": "our DFT code", "energy_above_hull_meV_per_atom": 30, "magnetic_order": "none"}, "notes_on_the_results": {"notes": ["VASP then ran HSE06 on three of the defect's structures and on the perfect cell, with the atoms held. Those are the states that were stable in r²SCAN or might become so, and the hybrid hasn't tested any other charge. The valence-band top is the perfect cell's highest level, moved by r²SCAN's step from its k-point to the true top, and the gap of 3.0 eV is HSE06's by our DFT code.", "As the Fermi level rises through the gap, the defect's charge goes from 0 to −1. (0/−1) isn't settled: at a charge of 0, the study in r²SCAN, with self-interaction taken out, traps its hole, and the hybrid binds it less than that study does, and by under 0.6 eV if at all, on a structure from that study. It isn't known whether the defect can turn positive.", "Counting from the valence-band top, the study from r²SCAN+rVV10's energies, in the same gap, has (0/−1) at 0.85 eV. That study's energy at a charge of 0 isn't plain r²SCAN's, whose self-interaction tends to spread a carrier. The trapped hole's energy is taken from its orbital, as calculated in the same structure without that carrier.", "At a charge of −1, it has 4 Se at 2.50 to 2.60 Å, where Zn had 4 Se at 2.45 to 2.51 Å.", "With self-interaction taken out, the study in r²SCAN traps a hole 0.85 eV from the valence-band top, at a charge of 0. Methods can differ by half an eV or more on such a carrier, even on one structure.", "These further numbers aren't settled. A state at a charge of 0 isn't counted, since a carrier is bound less than in r²SCAN with its self-interaction taken out. If it is counted, then by HSE06's own states, at 0 and −1, (0/−1) lies 0.45 eV above the valence-band top.", "No starting structure put a second hole into the first one's distortion, so a state with two may lie lower than any here, which would deepen its level or add one.", "HSE06 often makes so wide a gap too narrow, by a few tenths of an eV or, in the widest, by over 2 eV, so levels may lie further from one edge or both than is given, and one just inside the true gap may be missed."]}, "run_times": {"this_property": ["Our DFT code, r²SCAN single point, 2 runs (10 atoms): 6 s (49 k-points) and 10 s (196 k-points) on 4 vCPUs (AMD EPYC 9R45).", "Our DFT code, r²SCAN single point with band energies, 3 runs (10 atoms): from 6 s (49 k-points, bands at 3 k-points) to 13 s (49 k-points, bands at 28 k-points) on 4 vCPUs, summing to 28 s.", "Our DFT code, HSE06 single point (10 atoms, 49 k-points): 31 s on 16 vCPUs (Intel Xeon).", "Our DFT code, r²SCAN DFPT Γ-point phonons, permittivity and Born charges with their ground state (10 atoms, 100 k-points, further k-points of its own for the field's response): 3.6 min on 4 vCPUs (Intel Xeon).", "pydefect, finite-size charge corrections, 18 runs: 2 to 4 s each on 4 vCPUs, summing to 48 s.", "Its runs, timed or not, include those on the perfect crystal, and the semilocal search for the defect's structures."]}}